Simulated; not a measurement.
{"formula": "InGa3P4", "space_group": "P-43m", "property": "core-level binding energy in X-ray photoemission", "of": {"line": "Ga 2p3/2"}, "method": {"name": "HSE06 without the valence electrons' spin–orbit coupling, with a core electron taken out of one atom in a supercell of 32 atoms, and the valence electrons relaxed (ΔSCF)", "program": "dft", "known_error": "In our tests without moments, this calculation in HSE06 put 15 measured lines of elements past Ti too low by 0.4 to 2.8 eV, so only differences between one element's crystals should be set against measurements."}, "notes": ["The hole leaves the supercell charged. The DFT code adds 0.25 eV for its periodic images, with the electrons' permittivity of 9.5 that it gives in r²SCAN.", "Counted from the valence band's top, an energy tells as much of that top as of the atom's charge, and a spectrum that is counted from the Fermi level would lie higher.", "The energies are the calculation's own, with no measured line to set their scale. In the supercell, the DFT code's search for a lower state of the electrons was off. Satellites, vibrations and surfaces are left out.", "The remaining notes are on the crystal's structure and ground state.", "The gap in r²SCAN is typically 20 to 30% too narrow, by our tests."], "values": {"binding_energy_from_the_valence_band_top_eV": 1113.55, "counted_from": "the valence band's top"}, "structure": {"cell": {"a": 5.566}, "sites": [["In", "1a", 0, 0, 0], ["Ga", "3c", 0, 0.5, 0.5], ["P", "4e", 0.2602, 0.2602, 0.2602]], "relaxed_in": "r²SCAN", "starting_structure": "an ordered model of a disordered alloy, made by putting other elements into a structure from the Materials Project or the Crystallography Open Database and relaxing it with the learned potential PET-OMat"}, "ground_state": {"method": "r²SCAN", "program": "dft", "energy_above_hull_meV_per_atom": 25, "magnetic_order": "none"}, "notes_on_the_results": {"notes": ["The same calculation in plain r²SCAN gives 1119.22 eV. Part of that difference is the core's own, and alike in all of the element's crystals."]}, "run_times": {"this_property": ["HSE06 single point (8 atoms, 108 k-points): 18 s on 16 vCPUs (AMD EPYC).", "r²SCAN DFPT permittivity and Born charges with their ground state (8 atoms, 108 k-points, 256-point k-mesh for the density and further k-points of its own for the field's response): 33 s on 4 vCPUs (AMD EPYC).", "pydefect, image-charge correction: 3 s on 4 vCPUs (AMD EPYC).", "HSE06 ΔSCF core-level binding energy from a ground state and a spin-polarised core-hole run (32 atoms, 3×3×3 k-mesh): 14 min on 16 vCPUs (AMD EPYC).", "r²SCAN single point (8 atoms, 108 k-points): 5 s on 4 vCPUs (AMD EPYC).", "r²SCAN ΔSCF core-level binding energy from a ground state and a spin-polarised core-hole run (32 atoms, 3×3×3 k-mesh): 38 s on 16 vCPUs (AMD EPYC).", "Together these used 4.1 vCPU-hours."]}}